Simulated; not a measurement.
{"formula": "NaAgPtF6", "space_group": "P-31c", "property": "relaxed structure and formation energy", "method": {"name": "r²SCAN", "program": "our DFT code", "known_error": "On oxides and halides in our tests, it missed measured formation enthalpies by 0.07 eV per atom and volumes by 1% on average. Its competing phases and elements may have used any of our builds. Put on one zero, their energies agreed within 0.13 meV per atom in nine of ten, but about one magnetic run in fifty ended in another state."}, "notes": ["A learned potential took the relaxation's first steps, and DFT finished it. No distortion of lower symmetry was looked for, except any that an order of spins or orbitals brings, so the crystal may be unstable against one.", "The values with spin–orbit coupling rest on a further run, with no atom moved. All the others leave it out. In our tests on six compounds, our DFT code and VASP differed by 0.01 eV per atom on average in the coupling's effect on the formation energy.", "The hull is built from a list of measured and predicted phases of these elements, in the same method. Most of those were relaxed by a learned potential and then loosely by DFT, which in a few left the potential's cell as it was.", "In our tests the cohesive energies of 22 transition metals missed by 0.4 eV per atom on average, and a compound carries its elements' errors in proportion.", "The formation energy is relative to bcc Na, fcc Ag, fcc Pt and F₂ molecules.", "Our list of phases has no other structure of this formula, so none was compared.", "r²SCAN puts Cu's and Ag's filled d levels too high, so such a compound's gap is typically 1 to 2 eV too narrow, and can close."], "structure": {"cell": {"a": 5.687, "c": 9.426}, "sites": [["Na", "2c", "1/3", "2/3", 0.25], ["Ag", "2b", 0, 0, 0], ["Pt", "2d", "2/3", "1/3", 0.25], ["F", "12i", 0.0449, 0.3818, 0.6358]], "relaxed_in": "r²SCAN", "before_relaxation": {"source": "a calculated one from the Alexandria database", "space_group": "P-31c", "cell": {"a": 5.78, "c": 9.642}, "sites": [["Na", "2c", "1/3", "2/3", 0.25], ["Ag", "2b", 0, 0, 0], ["Pt", "2d", "2/3", "1/3", 0.25], ["F", "12i", 0.0454, 0.3819, 0.6362]]}}, "values": {"formation_energy_eV_per_atom": -1.869, "energy_above_hull_meV_per_atom": 10, "cohesive_energy_eV_per_atom": 3.52, "band_gap_eV": 2.1, "gap_is_direct": false, "least_direct_gap_eV": 2.18, "density_g_per_cm3": 5.53, "volume_Å3_per_atom": 14.67, "magnetic_order": "none", "formation_energy_with_spin_orbit_eV_per_atom": -1.883, "band_gap_with_spin_orbit_eV": 2.08, "least_direct_gap_with_spin_orbit_eV": 2.17, "dimensions_of_bonding": 3, "is_polar": false, "nearest_neighbours_Å": {"Pt–F": 1.95, "Na–F": 2.3, "Ag–F": 2.42}, "neighbours": {"Na": "6 F at 2.30 Å [NaF₆ octahedron, angles 72 to 100°]", "Ag": "6 F at 2.42 Å [AgF₆ octahedron, angles 85 to 95°]", "Pt": "6 F at 1.95 Å [PtF₆ octahedron]", "F": "1 Pt at 1.95 Å, 1 Na at 2.30 Å and 1 Ag at 2.42 Å"}, "shortest_distances_of_other_pairs_Å": {"Na–Pt": 3.28}, "lowest_mixture_of_other_formulas": [{"formula": "Ag2PtF6", "space_group": "P4_2/mnm", "share_of_atoms": 0.5, "formation_energy_eV_per_atom": -1.451, "structure_is_from": "OQMD"}, {"formula": "Na2PtF6", "space_group": "P321", "share_of_atoms": 0.5, "formation_energy_eV_per_atom": -2.306, "structure_is_from": "the Materials Project"}], "energy_above_that_mixture_meV_per_atom": 10}, "notes_on_the_results": {"notes": ["Through its 6 F, Na shares edges with 3 Pt, and corners with 6 Ag. Through its 6 F, Ag shares corners with 6 Na and 6 Pt. Through its 6 F, Pt shares edges with 3 Na, and corners with 6 Ag.", "No moments survive from a start with parallel spins.", "The band gap is indirect, from Γ to a point near k = (0.67, −0.33, 0.31). The least direct gap lies at a point near k = (0.62, −0.3, 0.35). Here k is in the reciprocal axes of the conventional cell."]}, "run_times": {"relaxation_and_ground_state": ["The learned potential PET-MAD, first guess at the structure, which DFT may not use (18 atoms): 18 s on 4 vCPUs (AMD EPYC).", "Our DFT code, r²SCAN single point, 3 runs (18 atoms): from 7 s (24 k-points) to 15 s (196 k-points) on 4 vCPUs (Intel Xeon), summing to 37 s.", "Our DFT code, r²SCAN relaxation (18 atoms, 48 k-points, 6 steps): 25 s on 4 vCPUs (Intel Xeon).", "Our DFT code, r²SCAN single point with band energies, 2 runs (18 atoms, 48 k-points): 6 s (bands at 42 k-points) and 8 s (bands at 52 k-points) on 16 vCPUs (Intel Xeon).", "Our DFT code, r²SCAN single point with band energies (18 atoms, 48 k-points, bands at 28 k-points): 23 s on 4 vCPUs (Intel Xeon).", "Our DFT code, r²SCAN+SOC single point with band energies (18 atoms, 24 k-points, bands at 12 k-points): 13 s on 16 vCPUs (Intel Xeon).", "Together these used 14 vCPU-minutes."]}}